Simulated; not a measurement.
{"formula": "RaLaMgRuO6", "space_group": "I-4", "property": "magnetocrystalline anisotropy and orbital moments", "method": {"name": "r²SCAN with spin–orbit coupling, in the projected form, by second variation", "program": "dft", "known_error": "On insulators with first-row d³ or high-spin d⁵ ions in our tests, it missed the measured anisotropy by up to 0.35 meV per magnetic atom. On eight of those in the DFT code, second variation missed by up to 0.13 meV, which was half of that crystal's measured value, and gave the wrong sign for one with a tiny anisotropy. r²SCAN has no unique form for spins that can tilt. On 60 random magnets with small cells, in the DFT code but with older PAW data and coarser k-meshes, the spin–orbit part in its multicollinear form, which we trust less, differed from the projected form's by a median of 21%, and had the other sign for 6. In the projected form, second variation came within 10% of self-consistent runs for 56 of the 58 of those that had both."}, "notes": ["With so heavy an element, second variation can be a third off a self-consistent result.", "With 4d and 5d ions we have set three insulators against measurements, whose sizes are uncertain by a factor of two or three. For SrRu₂O₆ and NaOsO₃ r²SCAN gave the measured easy axis, but a smaller size, by up to about five times, or fifteen with canting left out. For (NH₄)₂ReF₆, with rubidium standing in for its ammonium, it gave about twice the size that a powder's susceptibility suggests, and the other sign.", "The anisotropy is for 0 K, and includes the dipolar energy. We haven't tested the orbital moments against measurements.", "An element's sites are numbered as they come in the structure.", "The remaining notes are on the crystal's structure and ground state.", "Nearly all the compounds of Ra from which the hull is built are copies of like elements' compounds, so a missing competing phase is likelier than usual.", "The magnetic orders were compared without spin–orbit coupling, which is strong on Ru, and can change which is lowest.", "r²SCAN can choose the wrong magnetic order, or give one to a crystal that really has none."], "caution": "Some of these results are doubtful; see the notes after them.", "structure": {"cell": {"a": 5.648, "c": 8.133}, "sites": [["Ra", "2a", 0, 0, 0], ["La", "2b", 0, 0, 0.5], ["Mg", "2c", 0, 0.5, 0.25], ["Ru", "2d", 0, 0.5, 0.75], ["O", "4f", 0, 0.5, 0.5084], ["O", "8g", 0.2017, 0.2176, 0.7312]], "relaxed_in": "r²SCAN", "starting_structure": "a guess, made by putting other elements into another crystal's structure, with its cell estimated from like compounds, by learned potentials and a fit to DFT's volumes"}, "values": {"anisotropy_constant_MJ_per_m3": 0.2, "anisotropy_energy_meV_per_magnetic_atom": 0.16, "easy_axis": "[1 −0.79 0]", "direction_is_clear_of_the_known_error": false, "orbital_moments_μB": {"spins along [1 −0.79 0]": {"Ru": -0.008, "O1": 0.007, "O2": 0.002}, "spins along c": {"Ru": -0.005, "O1": -0.003, "O2": 0.007}}}, "ground_state": {"method": "r²SCAN", "program": "dft", "energy_above_hull_meV_per_atom": 48, "magnetic_order": "antiferromagnetic"}, "notes_on_the_results": {"notes": ["In the calculated order, spins are opposed in all of the Ru–Ru pairs at 5.65 Å and in half at 5.70 Å. The real crystal's pattern can be another.", "Spin–orbit coupling is added to the collinear state by second variation. In r²SCAN the spin moments within atomic spheres are Ru ±1.53, O1 ±0.13, O2 ±0.12 μB. Without spin–orbit coupling, and on a rough k-mesh, the gap is about 1.2 eV.", "The easiest direction comes out as [1 −0.79 0]. Spins along c cost 0.163 meV per magnetic atom more, and along [0.79 1 0], the hardest, 0.168. The barrier between the first two is K = 0.201 MJ/m³. In our tests on insulators semilocal functionals have missed by as much as this K, so which direction is easiest is in some doubt. The order has less symmetry than the crystal, and this is for the domain whose spins are reversed by the shortest step along [1 −1 1] and kept by that along [111].", "In meV per magnetic atom, the energy along c less that along [1 −0.79 0] is made of +0.176 from spin–orbit coupling in second variation and −0.012 from the dipolar fields between the atoms (without a sample's shape). Half the change in each element's spin–orbit energy is Ra +0.097, La +0.043, Mg +0.000, Ru +0.054, O +0.003. That splits what two elements cause together equally between them, and would add up to the first part if second order were exact.", "Orbital moments are means over a site's atoms, projected on orthogonalised (Löwdin) atomic orbitals, in second variation, and positive where parallel to the atom's spin.", "The dipolar part is summed over the spin density of the run without spin–orbit coupling. It leaves out each atom's field on itself, taking an atom to be all the points that lie nearest to it.", "In its projected form, r²SCAN sees the spin density only along the direction that is being tested, so a tilt of the spins away from that direction has no exchange field.", "The finest k-mesh has 256 points, with a smearing of 0.05 eV. The directions are compared by their free energies at that smearing. The PAW data and the cutoff, of 594 eV, are the defaults of the DFT code.", "The remaining notes are on the crystal's structure and ground state.", "Without a U, the gap in r²SCAN of a compound with moments on an open d shell can be several times too narrow."]}, "run_times": {"this_property": ["r²SCAN single point (20 atoms, 32 k-points, spin-polarised): 38 s on 4 vCPUs (Intel Xeon).", "NumPy and SciPy, dipolar sum over the spin density: 16 s on 4 vCPUs (Intel Xeon).", "r²SCAN single point with force-theorem magnetic anisotropy, continued from the converged state, 2 runs (20 atoms, 32 k-points, spin-polarised): 3.0 min and 9.9 min (256-point k-mesh for the non-self-consistent bands) on 4 vCPUs (Intel Xeon).", "Together these used 56 vCPU-minutes."]}}